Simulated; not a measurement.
{"property": "hyperfine couplings of a paramagnetic defect, as ESR and ENDOR would see them", "host": "tetragonal SrTiO₃", "formula": "SrTiO3", "defect": "Al on a site of Ti next to F on a site of O", "symbol": "Al_Ti–F_O", "charge": 1, "spin_S": "1/2", "lies_on": "site 1 of O's 2 kinds (4 Sr and 2 Ti at a mean 2.49 Å in the crystal)", "method": "Every coupling is calculated by DFT, and not measured, in the plane-wave PAW program VASP 6.6.1 (a patched build), with the tensors as in Szász, Hornos, Marsman and Gali (Phys. Rev. B 88, 075202). Each is under its method's name: the screened hybrid HSE06; DD-PBE0, an unscreened hybrid with a share of 1/ε∞ = 0.177 of exact exchange (with ε∞ from r²SCAN in our DFT code); the meta-GGA r²SCAN; or the GGA PBEsol. With less exact exchange a trapped carrier tends to spread further. The cell has 130 sites, on r²SCAN's lattice from our DFT code, with the Γ point alone, a cutoff of 400 eV and the PAW files Al_GW, F, O, Sr_sv_GW and Ti_sv. The starting structure and the spin came from an earlier search over sites, shapes and spins, in r²SCAN and HSE06 in our DFT code. HSE06 relaxed it at that spin, aiming at forces under 0.05 eV/Å. Each method was then made self-consistent at that one structure and spin, from HSE06's orbitals. The contact term includes VASP's perturbative term for the core's polarisation at F, O and Ti, which VASP finds with a GGA's potential in every method. It leaves out the frozen core's polarisation at Al and Sr. The calculation is scalar-relativistic, with no spin–orbit coupling, and so has no g shift and no orbital term. It has no vibrations either. Nuclear spins, moments and abundances are from EasySpin's table, after Stone (IAEA INDC(NDS)-0658 and 0650).", "lab_check": "For nuclei other than transition-metal guests' own, the method passed its check against 73 measured couplings of 45 centres: HSE06's median error in a coupling's size was 7%, with 65 within 30%. DD-PBE0's was 7%, r²SCAN's 10% and PBEsol's 19%. HSE06's median error in 16 measured quadrupole couplings' sizes was 8%, and 58 of 71 centres had the point group of their source's model. Signs weren't checked, and many of the measured values were read from abstracts or from others' tables. Another 8 measured centres have no finished calculation.", "known_error": "In tests in HSE06 on a few centres, the largest coupling of the atom with the most spin changed by up to 7% in a cell twice as large (5 centres, in SiC, AlN, Si₃N₄ and HfO₂), by up to 3% with a higher cutoff and finer grids (9 centres), and by under 1% when relaxed further (10). In the first two of those tests, weaker couplings changed by up to 11% and 6%. All of those were at the Γ point. For five more centres in smaller cells of InGaZnO₄, In₂O₃ and ZnO, three of them at a mean-value point, the higher cutoff and finer grids changed none by over 4%. In narrower gaps the spin reaches further, and the errors are larger: for Se⁺ in Si, in PBEsol, 512 sites on a mesh changed the nearest Si's coupling by about 20%, and a weaker one by over a factor of two. Each PAW file was tested on a few small radicals or free ions, against all-electron X2C in PySCF in the same functional, with the coupling's operator by our own code. Each isotope below has VASP's error in a for the worst test with s-like spin, and for the worst with pure p or d spin, whose a comes from polarisation alone, where there was such a test. Those errors are percentages of the all-electron HSE06 value, and a positive one lies on the side away from zero. With p or d spin, much of r²SCAN's and PBEsol's difference from HSE06 in a is this error in the core's treatment, so b and the atoms' spins compare the functionals more fairly. The field gradients weren't tested in that way. Quadrupole couplings of B, Zn, Ga, Ge and In may be somewhat off. Searching 61 defects again, with three times the random moves, found a lower state at 7 of their 183 stable charges (4%).", "definitions": "Couplings are for H = S·A·I, with the state's whole spin S, and include the sign of the isotope's magnetic moment. The isotropic part a is the contact term. The axial part b is half of the dipolar principal value of largest size, so an axial tensor has a + 2b along its axis and a − b across it. At g = 2, 28.0 MHz splits a line by 1 mT. Vzz is the electric field gradient's principal value of largest size, and η is |Vxx − Vyy|/|Vzz|. In the methods other than HSE06, b and Vzz are from the principal values whose axes lie nearest to HSE06's. An atom's spin is the net spin, in electrons, of all the space that is nearer to it than to any other atom, so a vacancy's is shared among its neighbours. The parts by angular momentum are those within its PAW sphere, which misses much of a diffuse orbital and can take in some of a neighbour's. Places are in Å from the defect's middle. They and the axes are in the Cartesian frame of the primitive cell below. A small v is a vacancy.", "notes": ["A list of an atom's neighbours stops at twelve, so more can lie within its range of lengths.", "The quadrupole coupling of Al may be somewhat too small, through its PAW file.", "In the search for starts, HSE06's perfect cell of this host gained energy by distorting, so some of the distortion here may be the host's own."], "structure_in_HSE06": {"in_words": "One F lies on a 6-fold site of O, with 1 Al at 2.00 Å, 1 Ti at 2.20 Å, 8 O at 2.64 to 2.79 Å and 2 Sr at 2.64 to 2.72 Å. One Al lies on a 6-fold site of Ti, with 5 O at 1.87 to 1.88 Å and 1 F at 2.00 Å. Those two atoms are 2.00 Å apart.", "atoms_as_element_x_y_z_spin": ["F 0.02 0.03 1.00 0.00", "Al -0.02 -0.03 -1.00 -0.01", "O -0.05 -0.07 -2.87 0.00", "O -1.46 1.15 -0.87 0.45", "O -1.44 -1.23 -0.82 0.48", "O 1.24 1.35 -0.93 0.01", "O 1.27 -1.38 -0.86 0.01", "Ti -0.15 -0.05 3.19 0.00", "Sr 2.66 -0.04 1.13 0.00", "Sr -0.15 2.74 1.13 0.00", "O 1.29 -1.39 2.97 0.00", "O 1.29 1.34 3.05 0.00", "O -1.43 1.34 2.98 0.00", "O -1.45 -1.39 2.91 0.00", "Sr -0.14 -2.81 1.13 0.00", "Sr -2.92 -0.03 1.12 -0.01", "Sr 2.64 -0.03 -2.82 0.00", "Sr -0.13 2.72 -2.83 0.00", "Sr -0.14 -2.80 -2.82 0.00", "Sr -2.90 -0.04 -2.80 -0.01", "O 2.65 2.68 1.05 0.00", "Ti -0.16 -0.05 -4.73 0.00"]}, "spin_on_all_atoms_by_element": {"HSE06": {"Al": -0.01, "F": 0.0, "O": 1.05, "Sr": -0.01, "Ti": -0.03}, "DD-PBE0": {"Al": -0.01, "F": 0.0, "O": 1.05, "Sr": -0.01, "Ti": -0.03}, "r²SCAN": {"Al": -0.01, "F": 0.0, "O": 1.06, "Sr": -0.01, "Ti": -0.04}, "PBEsol": {"Al": -0.01, "F": 0.0, "O": 1.05, "Sr": -0.01, "Ti": -0.04}}, "isotopes": {"²⁷Al": {"I": "5/2", "γ/2π_MHz/T": 11.103, "Q_barn": 0.1466, "natural_abundance_percent": 100.0, "tests_on_radicals": {"with s-like spin": {"all_electron_a_in_HSE06_MHz": 640, "VASP's_error_percent": {"HSE06": -1, "r²SCAN": -5, "PBEsol": 0}}, "with pure p spin": {"all_electron_a_in_HSE06_MHz": -118, "VASP's_error_percent": {"HSE06": 4, "r²SCAN": 11, "PBEsol": -4}}, "VASP's_error_in_b_in_HSE06_percent": 0}}, "¹⁹F": {"I": "1/2", "γ/2π_MHz/T": 40.078, "natural_abundance_percent": 100.0, "tests_on_radicals": {"with s-like spin": {"all_electron_a_in_HSE06_MHz": 999, "VASP's_error_percent": {"HSE06": -1, "r²SCAN": 7, "PBEsol": 0}}, "with pure p spin": {"all_electron_a_in_HSE06_MHz": 153, "VASP's_error_percent": {"HSE06": 32, "r²SCAN": 205, "PBEsol": 59}}, "VASP's_error_in_b_in_HSE06_percent": 1}}, "¹⁷O": {"I": "5/2", "γ/2π_MHz/T": -5.774, "Q_barn": -0.0256, "natural_abundance_percent": 0.038, "tests_on_radicals": {"with s-like spin": {"all_electron_a_in_HSE06_MHz": -275, "VASP's_error_percent": {"HSE06": 3, "r²SCAN": 15, "PBEsol": 6}}, "with pure p spin": {"all_electron_a_in_HSE06_MHz": -58.8, "VASP's_error_percent": {"HSE06": 5, "r²SCAN": 69, "PBEsol": 19}}, "VASP's_error_in_b_in_HSE06_percent": 2}}, "⁸⁷Sr": {"I": "9/2", "γ/2π_MHz/T": -1.851, "Q_barn": 0.305, "natural_abundance_percent": 7.0, "tests_on_radicals": {"with s-like spin": {"all_electron_a_in_HSE06_MHz": -405, "VASP's_error_percent": {"HSE06": -2, "r²SCAN": 24, "PBEsol": -1}}, "VASP's_error_in_b_in_HSE06_percent": 8}}, "⁴⁷Ti": {"I": "5/2", "γ/2π_MHz/T": -2.404, "Q_barn": 0.302, "natural_abundance_percent": 7.44, "tests_on_radicals": {"with pure d spin": {"all_electron_a_in_HSE06_MHz": 54.8, "VASP's_error_percent": {"HSE06": 21, "r²SCAN": -7}}, "with s-like spin": {"all_electron_a_in_HSE06_MHz": -40.1, "VASP's_error_percent": {"HSE06": -18, "r²SCAN": 28, "PBEsol": -20}}, "VASP's_error_in_b_in_HSE06_percent": 6}}}, "about_the_shells": "No symmetry was imposed on the runs. The approximate point group has those of the crystal's operations that keep the nearby atoms within 0.07 Å (0.2 Å in a flexible network, if its bonds match), and the main spins and their couplings within 15%, in HSE06 or on a mesh if one was run. Spins and tensors are averaged over it, since the supercell and its k-point often have less symmetry than the defect. Where they split like nuclei by more than that, the group found is too low. A shell is the nuclei of one element that lie about as far from the defect's middle and whose principal values match within about 5% of the largest, by symmetry or by chance. Its values are their mean, and its place, neighbours and axis are those of one of them. Only the defect's own atoms, those with the most spin and the most strongly coupled are given, and none that lies nearly as close to the defect's image in the next cell. The values are for one frozen structure, whose spin can be gathered on fewer atoms than ESR finds. A real centre that hops or tunnels between like distortions shows their average, and one on another of the host's sites may differ.", "approximate_point_group": "C1", "shells": [{"nucleus": "²⁷Al", "count": 1, "role": "the defect's own", "place_Å": "-0.02 -0.03 -1.00", "from_the_nearest_atom_with_the_most_spin_Å": 1.87, "neighbours": "5 O at 1.87 to 1.88 Å and 1 F at 2.00 Å", "spin_on_each_atom": {"HSE06": -0.012, "DD-PBE0": -0.01, "r²SCAN": -0.01, "PBEsol": -0.007}, "spin_in_its_sphere_in_HSE06": {"s": -0.003, "p": -0.005, "d": -0.003}, "isotropic_a_MHz": {"HSE06": -27.6, "DD-PBE0": -25.1, "r²SCAN": -23.4, "PBEsol": -19.7}, "axial_b_MHz": {"HSE06": -0.56, "DD-PBE0": -0.61, "r²SCAN": -0.54, "PBEsol": -0.64}, "principal_values_in_HSE06_MHz": [-28.7, -27.1, -26.9], "axis_of_b_in_HSE06": "0.00 0.02 1.00", "quadrupole_coupling_eQVzz/h_MHz": {"HSE06": 7.12, "DD-PBE0": 7.09, "r²SCAN": 6.95, "PBEsol": 7.05}, "η_in_HSE06": 0.24}, {"nucleus": "¹⁹F", "count": 1, "role": "the defect's own", "place_Å": "0.02 0.03 1.00", "from_the_nearest_atom_with_the_most_spin_Å": 2.64, "neighbours": "1 Al at 2.00 Å, 1 Ti at 2.20 Å and 2 Sr at 2.64 to 2.72 Å", "spin_on_each_atom": {"HSE06": -0.003, "DD-PBE0": -0.003, "r²SCAN": -0.003, "PBEsol": -0.002}, "spin_in_its_sphere_in_HSE06": {"p": -0.001}, "isotropic_a_MHz": {"HSE06": -16.8, "DD-PBE0": -15.5, "r²SCAN": -17.6, "PBEsol": -13.4}, "core's_part_of_a_in_HSE06_MHz": 1.36, "axial_b_MHz": {"HSE06": 1.0, "DD-PBE0": 1.06, "r²SCAN": 0.67, "PBEsol": 0.99}, "principal_values_in_HSE06_MHz": [-18.2, -17.3, -14.8], "axis_of_b_in_HSE06": "0.59 0.05 0.81"}, {"nucleus": "¹⁷O", "count": 2, "role": "the one with the most spin in HSE06", "place_Å": "-1.44 -1.23 -0.82", "neighbours": "1 Al at 1.87 Å, 1 Ti at 2.18 Å and 3 Sr at 2.72 to 2.82 Å", "spin_on_each_atom": {"HSE06": 0.462, "DD-PBE0": 0.445, "r²SCAN": 0.414, "PBEsol": 0.356}, "spin_in_its_sphere_in_HSE06": {"s": 0.009, "p": 0.391}, "isotropic_a_MHz": {"HSE06": -43.3, "DD-PBE0": -36.2, "r²SCAN": -59.6, "PBEsol": -22.1}, "core's_part_of_a_in_HSE06_MHz": 62.6, "axial_b_MHz": {"HSE06": -72.8, "DD-PBE0": -69.8, "r²SCAN": -64.8, "PBEsol": -53.6}, "principal_values_in_HSE06_MHz": [-189, 29.8, 29.2], "axis_of_b_in_HSE06": "-0.43 0.90 -0.01", "quadrupole_coupling_eQVzz/h_MHz": {"HSE06": -7.97, "DD-PBE0": -7.55, "r²SCAN": -6.75, "PBEsol": -5.38}, "η_in_HSE06": 0.4}, {"nucleus": "¹⁷O", "count": 1, "place_Å": "-1.41 -4.07 -0.91", "from_the_nearest_atom_with_the_most_spin_Å": 2.83, "neighbours": "2 Ti at 1.94 to 1.99 Å and 3 Sr at 2.62 to 2.83 Å", "spin_on_each_atom": {"HSE06": 0.031, "DD-PBE0": 0.036, "r²SCAN": 0.043, "PBEsol": 0.05}, "spin_in_its_sphere_in_HSE06": {"s": 0.001, "p": 0.029}, "isotropic_a_MHz": {"HSE06": -6.0, "DD-PBE0": -5.54, "r²SCAN": -8.39, "PBEsol": -4.38}, "core's_part_of_a_in_HSE06_MHz": 4.71, "axial_b_MHz": {"HSE06": -5.48, "DD-PBE0": -6.06, "r²SCAN": -7.17, "PBEsol": -7.77}, "principal_values_in_HSE06_MHz": [-17.0, -0.53, -0.5], "axis_of_b_in_HSE06": "0.38 0.92 0.04", "quadrupole_coupling_eQVzz/h_MHz": {"HSE06": -1.37, "DD-PBE0": -1.26, "r²SCAN": -1.17, "PBEsol": -0.95}, "η_in_HSE06": 0.68}, {"nucleus": "¹⁷O", "count": 1, "place_Å": "-1.39 3.98 -0.87", "from_the_nearest_atom_with_the_most_spin_Å": 2.83, "neighbours": "2 Ti at 1.93 to 1.99 Å and 2 Sr at 2.65 to 2.66 Å", "spin_on_each_atom": {"HSE06": 0.029, "DD-PBE0": 0.033, "r²SCAN": 0.04, "PBEsol": 0.046}, "spin_in_its_sphere_in_HSE06": {"s": 0.001, "p": 0.027}, "isotropic_a_MHz": {"HSE06": -5.51, "DD-PBE0": -5.09, "r²SCAN": -7.72, "PBEsol": -3.89}, "core's_part_of_a_in_HSE06_MHz": 4.36, "axial_b_MHz": {"HSE06": -5.07, "DD-PBE0": -5.64, "r²SCAN": -6.67, "PBEsol": -7.22}, "principal_values_in_HSE06_MHz": [-15.7, -0.45, -0.44], "axis_of_b_in_HSE06": "-0.37 0.93 0.01", "quadrupole_coupling_eQVzz/h_MHz": {"HSE06": -1.3, "DD-PBE0": -1.19, "r²SCAN": -1.1, "PBEsol": -0.88}, "η_in_HSE06": 0.75}, {"nucleus": "¹⁷O", "count": 1, "place_Å": "1.27 -1.38 -0.86", "from_the_nearest_atom_with_the_most_spin_Å": 2.71, "neighbours": "1 Al at 1.88 Å, 1 Ti at 1.90 Å and 3 Sr at 2.75 to 2.80 Å", "spin_on_each_atom": {"HSE06": 0.014, "DD-PBE0": 0.017, "r²SCAN": 0.024, "PBEsol": 0.032}, "spin_in_its_sphere_in_HSE06": {"p": 0.013}, "isotropic_a_MHz": {"HSE06": -1.39, "DD-PBE0": -1.29, "r²SCAN": -3.18, "PBEsol": -1.39}, "core's_part_of_a_in_HSE06_MHz": 2.21, "axial_b_MHz": {"HSE06": -2.67, "DD-PBE0": -3.2, "r²SCAN": -4.25, "PBEsol": -5.15}, "principal_values_in_HSE06_MHz": [-6.74, 1.39, 1.18], "axis_of_b_in_HSE06": "0.92 0.40 -0.01", "quadrupole_coupling_eQVzz/h_MHz": {"HSE06": -1.46, "DD-PBE0": -1.33, "r²SCAN": -1.15, "PBEsol": -0.84}, "η_in_HSE06": 0.33}, {"nucleus": "⁸⁷Sr", "count": 1, "place_Å": "-2.92 -0.03 1.12", "from_the_nearest_atom_with_the_most_spin_Å": 2.72, "neighbours": "11 O at 2.68 to 2.82 Å and 1 F at 2.94 Å", "spin_on_each_atom": {"HSE06": -0.005, "DD-PBE0": -0.004, "r²SCAN": -0.004, "PBEsol": -0.002}, "spin_in_its_sphere_in_HSE06": {"s": -0.003, "d": -0.003}, "isotropic_a_MHz": {"HSE06": 5.53, "DD-PBE0": 4.87, "r²SCAN": 5.47, "PBEsol": 3.07}, "axial_b_MHz": {"HSE06": 0.37, "DD-PBE0": 0.32, "r²SCAN": 0.27, "PBEsol": 0.16}, "principal_values_in_HSE06_MHz": [6.28, 5.42, 4.89], "axis_of_b_in_HSE06": "-0.54 -0.02 0.84", "quadrupole_coupling_eQVzz/h_MHz": {"HSE06": 13.3, "DD-PBE0": 13.4, "r²SCAN": 14.5, "PBEsol": 14.4}, "η_in_HSE06": 0.99}, {"nucleus": "⁴⁷Ti", "count": 1, "place_Å": "-2.96 -2.81 -0.83", "from_the_nearest_atom_with_the_most_spin_Å": 2.18, "neighbours": "6 O at 1.85 to 2.18 Å", "spin_on_each_atom": {"HSE06": -0.009, "DD-PBE0": -0.009, "r²SCAN": -0.01, "PBEsol": -0.008}, "spin_in_its_sphere_in_HSE06": {"d": -0.009}, "isotropic_a_MHz": {"HSE06": 1.01, "DD-PBE0": 0.94, "r²SCAN": 1.65, "PBEsol": 0.88}, "core's_part_of_a_in_HSE06_MHz": -0.44, "axial_b_MHz": {"HSE06": -0.26, "DD-PBE0": -0.26, "r²SCAN": -0.19, "PBEsol": -0.18}, "principal_values_in_HSE06_MHz": [1.37, 1.17, 0.48], "axis_of_b_in_HSE06": "0.68 0.73 0.01", "quadrupole_coupling_eQVzz/h_MHz": {"HSE06": 21.7, "DD-PBE0": 21.0, "r²SCAN": 20.2, "PBEsol": 17.4}, "η_in_HSE06": 0.43}], "agreement_between_methods": {"about": "Each is against HSE06. The overlap is 1 − Σ|s − s′|/Σ(|s| + |s′|) over all atoms, and is 1 where their spins are the same. The counts and the mean are over the shells above that have a principal value of 5 MHz or more in HSE06, and the mean is of the changes' sizes, in the principal value whose axis lies nearest to that of HSE06's largest.", "DD-PBE0": {"overlap_of_the_atoms'_spins": 0.97, "shells_with_the_same_sign_of_a": "7 of 7", "same_strongest_shell": true, "mean_change_in_the_largest_principal_value_percent": 8}, "r²SCAN": {"overlap_of_the_atoms'_spins": 0.9, "shells_with_the_same_sign_of_a": "7 of 7", "same_strongest_shell": true, "mean_change_in_the_largest_principal_value_percent": 23}, "PBEsol": {"overlap_of_the_atoms'_spins": 0.8, "shells_with_the_same_sign_of_a": "7 of 7", "same_strongest_shell": true, "mean_change_in_the_largest_principal_value_percent": 33}}, "host_crystal": {"space_group": "I4/mcm", "primitive_cell_Å": ["-5.5178 0.0000 0.0000", "0.0000 -5.5178 0.0000", "2.7589 2.7589 3.9129"], "supercell_matrix": [[-2, 1, 0], [-1, -1, 1], [2, 1, 3]], "nearest_image_Å": 12.3}, "run_times": ["a rough start in PBEsol or PBEsol+U, an HSE06 relaxation, and the couplings in HSE06 and then in the three other methods, in VASP (130 atoms): 6,117 s on 16 vCPUs (Intel Xeon)."]}